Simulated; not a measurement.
{"formula": "Cs2InP", "space_group": "Amm2", "property": "relaxed structure and formation energy", "method": {"name": "r²SCAN+rVV10", "program": "dft"}, "notes": ["A learned potential took the relaxation's first steps, and DFT finished it. No distortion of lower symmetry was looked for, except any that an order of spins or orbitals brings, so the crystal may be unstable against one.", "The hull is built from a list of measured and predicted phases of these elements, in the same method. Most of those were relaxed by a learned potential and then loosely by DFT, which in a few left the potential's cell as it was.", "A label such as Cs1 counts that element's sites, in the structure's order.", "The formation energy is relative to bcc Cs, fcc In and black P (measured enthalpies usually start from red P or else from white P, which lies higher).", "Our list of phases has no other structure of this formula, so none was compared."], "caution": "Some of these results are doubtful; see the notes after them.", "values": {"formation_energy_eV_per_atom": -0.41, "energy_above_hull_meV_per_atom": 75, "cohesive_energy_eV_per_atom": 2.35, "band_gap_eV": 0.38, "gap_is_direct": false, "least_direct_gap_eV": 0.49, "density_g_per_cm3": 4.21, "volume_Å3_per_atom": 40.6, "magnetic_order": "none", "dimensions_of_bonding": 3, "is_polar": true, "nearest_neighbours_Å": {"In–P": 2.61, "Cs–P": 3.68}, "neighbours": {"Cs1": "4 P at 3.68 Å [CsP₄, all to one side, with angles of 69, 100 and 146°]", "Cs2": "1 P at 3.70 Å [2 more P at 4.25 Å]", "In": "2 P at 2.61 Å (106° apart)", "P": "2 In at 2.61 Å (106° apart) and 5 Cs (4 at 3.68 and 1 at 3.70 Å)"}, "shortest_distances_of_other_pairs_Å": {"Cs–In": 3.87}, "lowest_mixture_of_other_formulas": [{"formula": "Cs3InP2", "space_group": "P-1", "share_of_atoms": 0.545, "formation_energy_eV_per_atom": -0.544, "structure_is_from": "the Materials Project"}, {"formula": "Cs2In3", "space_group": "I4/mmm", "share_of_atoms": 0.227, "formation_energy_eV_per_atom": -0.314, "structure_is_from": "the Materials Project"}, {"formula": "Cs6InP3", "space_group": "P2_1/m", "share_of_atoms": 0.227, "formation_energy_eV_per_atom": -0.516, "structure_is_by_analogy": true}], "energy_above_that_mixture_meV_per_atom": 75}, "structure": {"cell": {"a": 4.178, "b": 5.654, "c": 13.748}, "sites": [["Cs", "2a", 0, 0, 0], ["Cs", "2b", 0.5, 0, 0.3097], ["In", "2a", 0, 0, 0.6927], ["P", "2b", 0.5, 0, 0.5789]], "relaxed_in": "r²SCAN+rVV10", "before_relaxation": {"source": "a calculated one from the Alexandria database", "space_group": "Amm2", "cell": {"a": 4.263, "b": 5.765, "c": 13.992}, "sites": [["Cs", "2a", 0, 0, 0], ["Cs", "2b", 0.5, 0, 0.3065], ["In", "2a", 0, 0, 0.6889], ["P", "2b", 0.5, 0, 0.5761]]}}, "notes_on_the_results": {"notes": ["With a gap as narrow as this crystal's, r²SCAN+rVV10 can put the wrong valley lowest, as it does in Ge.", "The strongest bonds, judged by their lengths, form a three-dimensional network only if contacts that aren't among the listed neighbours are counted too, of which the shortest is Cs–In at 3.87 Å.", "No moments survive from a start with parallel spins.", "The band gap is indirect, from the zone-boundary point k = (0, 0.5, 0.5) to the zone-boundary point k = (0.5, 0.5, 0.5). The least direct gap lies at a point near k = (0, 0.56, 0.04). Here k is in the reciprocal axes of the conventional cell.", "In r²SCAN+rVV10, a gap as narrow as this crystal's is often half the real one, or less."], "on_the_method": {"known_error": "On compounds with a large volume per atom in our tests, it missed measured formation enthalpies by 0.06 eV per atom and volumes by 1.7% on average. Its competing phases and elements may have used any of our builds. Put on one zero, their energies agreed within 0.13 meV per atom in nine of ten, but about one magnetic run in fifty ended in another state."}}, "run_times": {"relaxation_and_ground_state": ["The learned potential PET-MAD, first guess at the structure, which DFT may not use (4 atoms): 9 s on 4 vCPUs (AMD EPYC).", "r²SCAN+rVV10 single point (4 atoms, 64 k-points, spin-polarised): 17 s on 4 vCPUs (Intel Xeon).", "r²SCAN+rVV10 relaxation, 2 runs (4 atoms): 18 s (240 k-points, 2 steps) and 21 s (120 k-points, 6 steps) on 4 vCPUs (Intel Xeon).", "r²SCAN+rVV10 single point with band energies, 3 runs (4 atoms, 144 k-points): from 13 s (bands at 10 k-points) to 21 s (bands at 143 k-points) on 4 vCPUs (Intel Xeon), summing to 49 s.", "Together these used 7.6 vCPU-minutes."]}}